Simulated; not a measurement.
{"material": "amorphous Si₂₄Ge₂₂S₄₈Te₆", "nominal_atomic_percent": {"Ge": 22.0, "S": 48.0, "Si": 24.0, "Te": 6.0}, "how_its_cells_were_made": "A learned potential (a NEP) cooled 6 melts of about 100 atoms (starting temperature 1200 K) at 0.7 K/ps, under 0.3 GPa, and another, PET-MAD, annealed them. VASP, in r²SCAN+rVV10 without spin, then relaxed each glass's atoms and volume at 0 K. The melts were cooled under a load, which was chosen to bring six trial glasses near their measured densities. So fast a quench leaves more disorder than a real glass has, and the composition may really crystallise or unmix.", "cell": "Number 3 of 6. One cell's values scatter about the glass's.", "atoms_in_the_cell": {"Ge": 22, "S": 48, "Si": 24, "Te": 6}, "structure": {"method": "A learned potential's quench, last relaxed in r²SCAN+rVV10 by our DFT code.", "cubic_cell_side_angstrom": 13.977, "positions_angstrom": {"Ge": [[4.53, 8.89, 1.56], [1.88, 9.39, 1.13], [8.68, 12.88, 12.19], [3.64, 10.29, 12.44], [3.81, 0.71, 13.29], [5.72, 13.56, 0.37], [5.15, 6.43, 2.21], [3.73, 12.71, 9.67], [0.35, 9.93, 12.98], [7.34, 0.84, 12.9], [9.66, 6.92, 10.73], [2.97, 5.52, 1.64], [1.66, 8.51, 3.47], [7.44, 11.68, 10.43], [5.3, 1.81, 11.56], [3.97, 9.01, 4.02], [5.12, 10.83, 10.44], [2.99, 5.38, 5.68], [1.63, 6.06, 3.6], [8.93, 1.81, 0.8], [3.32, 7.13, 13.64], [9.81, 12.14, 0.49]], "S": [[2.67, 7.64, 10.28], [7.89, 5.43, 13.62], [11.22, 6.42, 13.68], [7.6, 5.14, 6.65], [11.48, 8.37, 10.93], [5.13, 5.9, 8.47], [9.01, 6.71, 2.54], [11.75, 1.52, 4.92], [10.73, 10.69, 7.01], [0.37, 0.28, 7.03], [13.5, 0.78, 11.52], [4.13, 2.64, 3.64], [4.63, 3.99, 11.47], [12.5, 7.57, 2.73], [11.48, 13.76, 0.25], [13.68, 6.65, 9.03], [0.87, 2.23, 4.18], [0.39, 9.77, 4.84], [12.7, 3.15, 9.01], [12.17, 10.0, 0.01], [10.31, 6.04, 8.71], [8.7, 13.87, 2.19], [12.59, 4.0, 2.24], [5.27, 9.39, 8.7], [8.71, 9.9, 9.79], [10.1, 9.93, 3.56], [6.76, 1.78, 5.7], [10.44, 13.36, 10.85], [2.38, 7.38, 6.81], [9.58, 2.76, 7.53], [2.76, 12.01, 3.11], [7.74, 4.06, 10.13], [2.04, 4.43, 8.77], [4.24, 10.4, 5.76], [2.16, 11.73, 8.36], [0.08, 4.32, 11.73], [3.78, 13.79, 5.94], [10.45, 7.37, 5.57], [13.49, 12.85, 3.88], [5.56, 3.26, 0.51], [12.72, 4.91, 5.35], [2.38, 1.99, 0.52], [9.36, 3.62, 4.09], [10.92, 2.64, 12.14], [6.27, 12.19, 3.87], [6.01, 7.11, 11.32], [9.02, 8.79, 13.57], [7.79, 9.48, 6.32]], "Si": [[9.28, 6.85, 0.43], [7.87, 3.23, 2.59], [13.69, 0.64, 5.03], [0.1, 4.65, 9.61], [12.91, 3.13, 4.17], [11.09, 8.49, 12.99], [6.56, 13.89, 2.58], [6.19, 2.0, 3.63], [4.28, 12.17, 4.63], [8.73, 10.69, 7.82], [8.29, 3.27, 5.9], [11.5, 0.54, 12.25], [8.8, 4.6, 8.32], [1.18, 11.72, 4.6], [9.78, 9.4, 5.61], [3.73, 3.27, 1.6], [1.92, 12.86, 6.57], [13.26, 5.69, 3.41], [5.95, 5.19, 10.33], [4.72, 7.61, 9.68], [10.55, 7.85, 3.52], [6.77, 4.86, 1.39], [1.8, 6.56, 8.63], [12.77, 2.73, 11.11]], "Te": [[4.55, 1.12, 9.14], [5.75, 10.82, 0.07], [2.43, 12.77, 12.1], [7.56, 12.87, 8.1], [0.7, 7.36, 13.72], [5.26, 6.85, 4.79]]}}, "density": {"method": "The volume that VASP's r²SCAN+rVV10 gave after the learned potential's quench.", "known_error": "It was about 4% under the measured density in 32 chalcogenide glasses and films.", "g_per_cm3": 2.78}, "thermal_conductivity": {"method": "Calculated by the harmonic theory of Allen and Feldman, in r²SCAN+rVV10 without spin, by our plane-wave PAW DFT code. That relaxed the cell's atoms again at its volume, to 0.003 eV/Å, and found its force constants by perturbation theory, at 300 eV and Γ. They were interpolated to 4×4×4 wavevectors. The long-ranged forces of the Born charges are left out in this cell, and the levels there are smeared by 0.05 eV. A mode's diffusivity sums its couplings to the others by the heat flux, and we gave that sum's delta function a Gaussian's standard deviation of 0.66 meV, which is four spacings of the lower half of the modes. The modes have Bose–Einstein statistics, and the structure is frozen at every temperature. Anharmonicity, the long free paths of sound waves, any electrons' heat and a film's interfaces are left out.", "known_error": "It usually reads low, and it failed its check on changes. For about 35 chalcogenide glasses and films at room temperature, it gave a median of about 0.75 of the measured value, and 0.6 to 1.15 for eight in ten. Most bulk selenides read about 0.7, as did Ge₂Sb₂Te₅, the best-measured film, while one laboratory's films and two Te-rich glasses mostly read high. It followed the changes among bulk Ge–Ga–Se glasses, but among like tellurides it did worse than assuming none. Other temperatures are unchecked, and many such glasses soften or crystallise below 600 K.", "at_300_k_w_per_m_k": 0.198, "along_x_y_and_z_at_300_k_w_per_m_k": [0.179, 0.217, 0.198], "by_temperature_w_per_m_k": {"100 K": 0.161, "150 K": 0.179, "200 K": 0.189, "250 K": 0.194, "300 K": 0.198, "400 K": 0.202, "500 K": 0.204, "600 K": 0.205}, "notes_on_the_results": {"cautions": ["Its response to a field was very uneven, or off by over 10% by the program's estimate, so it was run again without the field."]}}, "run_times": ["r²SCAN+rVV10 relaxation, perturbation theory with a field and Allen–Feldman sums in our DFT code (100 atoms): 538 s on 16 vCPUs (AMD EPYC).", "r²SCAN+rVV10 relaxation, perturbation theory and Allen–Feldman sums in our DFT code (100 atoms): 496 s on 16 vCPUs (AMD EPYC)."]}